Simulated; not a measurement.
{"material": "amorphous Zr₇₅Al₁₃Ti₁₂ oxide", "family": "amorphous high-κ oxides", "design": {"base": "Zr", "second": "Al", "second_percent": 13, "third": "Ti", "third_percent": 12, "fourth": null, "fourth_percent": 0, "nitrogen": 0}, "nominal_atomic_percent": {"Al": 4.43, "O": 65.93, "Ti": 4.09, "Zr": 25.55}, "method": "One cell of this glass, which learned potentials quenched from the melt and DFT then relaxed. One cell's values scatter about the glass's. Springs kept the hot anions from pairing. So fast a quench leaves more disorder than a real glass has, and the composition may really crystallise or unmix. VASP then calculated the cells in r²SCAN+rVV10 at one k-point, without spin. A cell counts as relaxed if no force is over 0.15 eV/Å. A learned potential proposes how the ions follow a strain or a field, and directions in which it slides are pinned. That can leave one cell's modulus a fifth too high. The moduli are Voigt's averages, an upper bound. Neighbours are counted within 1.32 times the cation's usual distance to its three nearest anions, and their means are over the cations. The mean bond length averages each kind of bond's median. The formation energy is from the elements' crystals and molecules, whose runs had their own cutoff and k-meshes, with no correction. The electrons' responses are plain r²SCAN's. The spectrum is of independent electrons on a finer mesh, with the empty bands raised by HSE06's shift. Tauc's line is fitted where α is 30,000 to 200,000 per cm, and no gap is given where it ends well below the cells' lowest transitions. The index is at 633 nm, from ε∞ in a finite field, with that spectrum's dispersion.", "check_against_measurements": {"summary": "Against measurements on dense films and bulk glasses of oxides and oxynitrides, this method's mean error, and its root-mean-square error in a change, were: density 1% low and 5% (45 cases); Young's modulus 18% low and 21% (29 cases); index 1% high and 3% (34 cases); dielectric constant κ 3% low and 37% (76 cases); Tauc gap 13% low and 23% (31 cases, and 1 with no value). Over amorphous materials of all sorts, they were 1% high and 2% for 50 bond lengths, and 1% high and 13% for 53 coordination numbers. No formation energy or thermal conductivity was compared.", "properties": {"density": {"bar": "met", "least_change_taken_as_resolved": "12%"}, "Young's modulus": {"bar": "missed, with an error in a change of 21% (23% among films), against a bar of 11% and 64% for predicting no change", "least_change_taken_as_resolved": "26%"}, "refractive index": {"bar": "missed, with an error in a change of 4.1% among films, against a bar of 3.5% and 19% for predicting no change", "least_change_taken_as_resolved": "7%"}, "dielectric constant κ": {"bar": "missed, with an error in a change of 37% (45% among films), against a bar of 15% and 90% for predicting no change", "least_change_taken_as_resolved": "57%"}, "Tauc gap": {"bar": "missed, with an error in a change of 23%, against a bar of 9% and 39% for predicting no change", "least_change_taken_as_resolved": "26%"}, "mean bond length": {"bar": "missed, with an error in a change of 2.7% among films, against a bar of 2% and 22% for predicting no change", "least_change_taken_as_resolved": "4%"}, "mean coordination number": {"bar": "missed, with an error in a change of 13% (15% among films), against a bar of 10% and 69% for predicting no change", "least_change_taken_as_resolved": "17%"}}}, "known_limit": "In the comparison with measurements, five of nine films with much La or Zr had a calculated κ of 1.6 to 1.8 times the measured one, though two of LaLuO₃ had a third too little. So a rise in κ that comes from adding either may not be real.", "atoms_in_the_cell": {"Al": 4, "O": 64, "Ti": 4, "Zr": 25}, "density_g_per_cm3": 5.035, "youngs_modulus_gpa": 143.068, "mean_coordination": 6.273, "mean_bond_length_angstrom": 2.078, "formation_energy_ev_per_atom": -3.562, "bulk_modulus_gpa": 119.001, "shear_modulus_gpa": 55.042, "failures": [], "structure_from_the_learned_potential": {"cubic_cell_side_angstrom": 10.617, "positions_angstrom": {"Al": [[10.009, 9.499, 10.088], [7.377, 7.717, 10.512], [9.312, 3.622, 5.989], [9.169, 9.185, 4.998]], "O": [[4.942, 2.223, 4.391], [4.516, 9.755, 1.852], [5.639, 7.48, 3.33], [2.818, 7.7, 2.781], [3.439, 2.291, 2.171], [8.083, 8.028, 3.752], [7.34, 6.36, 1.035], [9.203, 0.171, 0.436], [7.71, 3.59, 1.554], [0.145, 7.464, 8.096], [4.132, 5.582, 4.565], [0.325, 10.223, 8.734], [7.709, 10.321, 4.804], [0.166, 7.247, 2.811], [2.599, 0.295, 7.386], [8.17, 0.343, 7.841], [3.526, 6.681, 6.691], [10.561, 2.108, 5.965], [5.261, 4.118, 0.162], [6.683, 6.798, 9.099], [5.669, 9.456, 8.489], [6.351, 0.859, 2.498], [2.5, 3.619, 4.515], [8.836, 1.49, 2.785], [8.839, 8.248, 9.701], [4.45, 8.052, 10.398], [3.618, 5.701, 8.996], [8.668, 5.418, 3.338], [3.301, 10.374, 10.304], [2.968, 4.818, 1.912], [8.803, 2.826, 7.516], [5.523, 8.01, 6.413], [8.084, 3.111, 4.772], [0.439, 2.07, 8.555], [10.229, 9.869, 3.607], [1.573, 6.186, 4.524], [2.557, 8.179, 8.542], [10.293, 10.225, 6.268], [3.549, 3.429, 6.925], [6.063, 4.832, 3.056], [2.518, 8.799, 5.453], [8.938, 5.315, 9.261], [6.143, 1.156, 6.384], [2.578, 1.06, 4.853], [10.06, 2.892, 0.77], [0.659, 9.283, 0.691], [8.048, 2.828, 9.87], [1.174, 5.041, 7.473], [10.479, 4.091, 4.655], [0.458, 4.726, 2.165], [4.714, 1.741, 8.401], [2.071, 10.197, 2.623], [6.862, 9.053, 0.94], [0.998, 4.575, 10.144], [6.459, 0.99, 10.173], [10.532, 7.993, 5.418], [1.311, 1.242, 0.555], [5.086, 9.894, 4.492], [1.81, 6.916, 0.492], [8.245, 8.421, 6.607], [9.082, 5.489, 6.358], [6.28, 3.947, 8.402], [2.829, 2.809, 9.989], [0.696, 2.173, 2.922]], "Ti": [[7.081, 6.254, 2.883], [9.909, 0.974, 7.428], [1.632, 6.16, 2.192], [1.234, 2.338, 4.654]], "Zr": [[10.133, 6.155, 4.543], [6.958, 1.585, 4.363], [4.2, 7.594, 4.895], [4.013, 1.562, 6.426], [6.676, 9.66, 6.678], [2.134, 1.042, 9.286], [4.307, 3.777, 9.029], [0.047, 0.38, 1.931], [1.687, 3.212, 1.126], [9.998, 3.565, 9.412], [2.541, 5.083, 5.998], [9.426, 3.557, 2.751], [5.286, 9.989, 10.476], [6.877, 1.964, 8.331], [2.708, 8.764, 0.918], [8.824, 6.865, 7.898], [4.244, 4.011, 3.261], [6.545, 9.278, 3.06], [1.253, 8.645, 3.848], [3.87, 0.61, 3.146], [7.811, 1.624, 0.975], [1.258, 9.044, 7.148], [7.054, 4.68, 10.327], [4.591, 7.512, 8.374], [1.62, 6.228, 9.06]]}}, "structure_relaxed_by_dft": {"cubic_cell_side_angstrom": 10.592, "positions_angstrom": {"Al": [[9.994, 9.473, 10.054], [7.377, 7.696, 10.501], [9.304, 3.625, 5.986], [9.147, 9.173, 4.993]], "O": [[4.931, 2.215, 4.381], [4.524, 9.718, 1.858], [5.624, 7.458, 3.323], [2.822, 7.686, 2.773], [3.455, 2.282, 2.148], [8.058, 8.016, 3.733], [7.331, 6.341, 1.04], [9.187, 0.169, 0.418], [7.687, 3.581, 1.553], [0.133, 7.431, 8.056], [4.158, 5.547, 4.629], [0.326, 10.193, 8.703], [7.703, 10.31, 4.782], [0.164, 7.23, 2.796], [2.584, 0.287, 7.361], [8.152, 0.326, 7.811], [3.371, 6.738, 6.686], [10.54, 2.096, 5.965], [5.234, 4.142, 0.172], [6.679, 6.816, 9.07], [5.624, 9.453, 8.431], [6.326, 0.851, 2.506], [2.508, 3.608, 4.492], [8.814, 1.482, 2.782], [8.834, 8.213, 9.679], [4.456, 8.027, 10.374], [3.602, 5.691, 8.958], [8.675, 5.425, 3.321], [3.301, 10.364, 10.291], [2.972, 4.813, 1.935], [8.78, 2.813, 7.494], [5.497, 7.921, 6.397], [8.108, 3.121, 4.739], [0.428, 2.054, 8.553], [10.193, 9.856, 3.592], [1.59, 6.18, 4.497], [2.532, 8.19, 8.597], [10.268, 10.186, 6.253], [3.537, 3.424, 6.911], [6.082, 4.807, 3.108], [2.501, 8.818, 5.414], [8.896, 5.296, 9.233], [6.131, 1.165, 6.362], [2.57, 1.056, 4.833], [10.045, 2.879, 0.781], [0.66, 9.252, 0.685], [8.041, 2.807, 9.851], [1.138, 4.977, 7.47], [10.496, 4.087, 4.673], [0.464, 4.709, 2.177], [4.686, 1.727, 8.389], [2.068, 10.191, 2.598], [6.861, 9.042, 0.927], [0.984, 4.576, 10.144], [6.443, 0.99, 10.144], [10.513, 7.982, 5.394], [1.314, 1.245, 0.543], [5.098, 9.859, 4.536], [1.823, 6.887, 0.486], [8.2, 8.401, 6.559], [9.052, 5.477, 6.337], [6.273, 3.935, 8.39], [2.813, 2.824, 9.957], [0.7, 2.167, 2.921]], "Ti": [[7.074, 6.246, 2.897], [9.884, 0.96, 7.41], [1.63, 6.147, 2.19], [1.23, 2.334, 4.645]], "Zr": [[10.131, 6.145, 4.54], [6.968, 1.596, 4.349], [4.156, 7.568, 4.875], [4.002, 1.552, 6.403], [6.606, 9.613, 6.604], [2.142, 1.051, 9.26], [4.306, 3.773, 9.007], [0.049, 0.388, 1.917], [1.688, 3.208, 1.125], [9.979, 3.559, 9.391], [2.516, 5.052, 5.999], [9.405, 3.553, 2.752], [5.272, 9.969, 10.427], [6.87, 1.942, 8.306], [2.715, 8.733, 0.892], [8.76, 6.847, 7.876], [4.254, 4.001, 3.268], [6.528, 9.259, 3.039], [1.248, 8.647, 3.816], [3.864, 0.615, 3.132], [7.792, 1.607, 0.972], [1.264, 9.009, 7.127], [7.05, 4.662, 10.33], [4.555, 7.493, 8.347], [1.591, 6.221, 9.041]]}}, "run_times": ["melt and quench on the learned potential PET-MAD-S 1.6 (with VASP's single points, to correct its pressure), 6 runs (97 to 102 atoms): 4,423 to 11,556 s each on 4 vCPUs (AMD EPYC, Intel Xeon).", "r²SCAN+rVV10 relaxation in VASP, 6 runs (97 to 102 atoms): 318 to 565 s each on 16 vCPUs (AMD EPYC, Intel Xeon).", "r²SCAN response to a field in VASP, 4 runs (97 to 102 atoms): 1,089 to 2,063 s each on 16 vCPUs (AMD EPYC, Intel Xeon).", "r²SCAN+rVV10 force constants in VASP, 4 runs (97 to 102 atoms): 590 to 852 s each on 16 vCPUs (AMD EPYC, Intel Xeon).", "r²SCAN+rVV10 elastic constants in VASP, 6 runs (97 to 102 atoms): 812 to 1,571 s each on 16 vCPUs (AMD EPYC).", "HSE06 levels in VASP, 4 runs (97 to 102 atoms): 223 to 460 s each on 16 vCPUs (AMD EPYC).", "r²SCAN optical spectrum in VASP, 4 runs (97 to 102 atoms): 610 to 1,001 s each on 16 vCPUs (AMD EPYC, Intel Xeon)."]}